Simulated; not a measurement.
{"formula": "RbKSiSeS2", "space_group": "C2/m", "property": "relaxed structure and formation energy", "method": {"name": "r²SCAN+rVV10", "program": "dft"}, "notes": ["A learned potential took the relaxation's first steps, and DFT finished it. No distortion of lower symmetry was looked for, except any that an order of spins or orbitals brings, so the crystal may be unstable against one.", "The hull is built from a list of measured and predicted phases of these elements, in the same method. Most of those were relaxed by a learned potential and then loosely by DFT, which in a few left the potential's cell as it was.", "A label such as S1 counts that element's sites, in the structure's order.", "The formation energy is relative to bcc Rb, bcc K, diamond Si, trigonal Se and orthorhombic S₈.", "Our list of phases has no other structure of this formula, so none was compared.", "The gap in r²SCAN+rVV10 is typically 20 to 30% too narrow, by our tests."], "structure": {"cell": {"a": 13.199, "b": 6.767, "c": 9.619, "beta": 126.49}, "sites": [["Rb", "4i", 0.2076, 0, 0.8265], ["K", "4i", 0.4219, 0, 0.6346], ["Si", "4i", 0.1187, 0, 0.1804], ["Se", "4i", 0.113, 0, 0.4061], ["S", "4g", 0, 0.2396, 0], ["S", "4i", 0.2951, 0, 0.2317]], "relaxed_in": "r²SCAN+rVV10", "before_relaxation": {"source": "a calculated one from the Open Quantum Materials Database", "space_group": "C2/m", "cell": {"a": 13.523, "b": 6.89, "c": 9.848, "beta": 126.85}, "sites": [["Rb", "4i", 0.2016, 0, 0.8223], ["K", "4i", 0.4195, 0, 0.6281], ["Si", "4i", 0.1187, 0, 0.1773], ["Se", "4i", 0.1158, 0, 0.4024], ["S", "4g", 0, 0.2364, 0], ["S", "4i", 0.2921, 0, 0.227]]}}, "values": {"formation_energy_eV_per_atom": -1.264, "energy_above_hull_meV_per_atom": 0, "cohesive_energy_eV_per_atom": 3.83, "band_gap_eV": 2.78, "gap_is_direct": false, "least_direct_gap_eV": 2.94, "density_g_per_cm3": 2.84, "volume_Å3_per_atom": 28.78, "magnetic_order": "none", "dimensions_of_bonding": 3, "is_polar": false, "nearest_neighbours_Å": {"Si–S": 2.07, "Si–Se": 2.22, "K–S": 3.15, "Rb–S": 3.34}, "neighbours": {"Rb": "5 S (1 at 3.34, 2 at 3.43 and 2 at 3.62 Å) and 2 Se at 3.41 and 3.45 Å [2 more S at 4.28 Å]", "K": "4 S (1 at 3.15, 1 at 3.18 and 2 at 3.49 Å) and 3 Se (1 at 3.29 and 2 at 3.41 Å)", "Si": "3 S (1 at 2.07 and 2 at 2.20 Å) and 1 Se at 2.22 Å [SiS₃Se tetrahedron, angles 95 to 117°]", "Se": "1 Si at 2.22 Å, 3 K (1 at 3.29 and 2 at 3.41 Å) and 2 Rb at 3.41 and 3.45 Å", "S1": "2 Si at 2.20 Å (85° apart), 2 K at 3.49 Å and 2 Rb at 3.62 Å", "S2": "1 Si at 2.07 Å, 2 K at 3.15 and 3.18 Å and 3 Rb (1 at 3.34 and 2 at 3.43 Å)"}, "shortest_distances_of_other_pairs_Å": {"Si–Si": 2.99, "K–Si": 3.78}, "lowest_mixture_of_other_formulas": [{"formula": "K2SiSeS2", "space_group": "P-1", "share_of_atoms": 0.5, "formation_energy_eV_per_atom": -1.254, "structure_is_from": "OQMD"}, {"formula": "Rb2SiSeS2", "space_group": "C2/m", "share_of_atoms": 0.5, "formation_energy_eV_per_atom": -1.267, "structure_is_from": "OQMD"}], "energy_above_that_mixture_meV_per_atom": -3}, "notes_on_the_results": {"notes": ["Through its 1 Se and 3 S, Si shares an edge with 1 Si. That count leaves out Rb and K.", "No moments survive from a start with parallel spins.", "The band gap is indirect, from the zone-boundary point k = (1, 0, 0) to the zone-boundary point k = (1, 0, −0.5). The least direct gap lies at the zone-boundary point k = (1, 0, −0.5). Here k is in the reciprocal axes of the conventional cell."], "on_the_method": {"known_error": "On compounds with a large volume per atom in our tests, it missed measured formation enthalpies by 0.06 eV per atom and volumes by 1.7% on average. Its competing phases and elements may have used any of our builds. Put on one zero, their energies agreed within 0.13 meV per atom in nine of ten, but about one magnetic run in fifty ended in another state."}}, "run_times": {"relaxation_and_ground_state": ["The learned potential PET-MAD, first guess at the structure, which DFT may not use (12 atoms): 13 s on 4 vCPUs (AMD EPYC).", "r²SCAN+rVV10 single point (12 atoms, 36 k-points, spin-polarised): 15 s on 4 vCPUs (AMD EPYC).", "r²SCAN+rVV10 single point (12 atoms, 120 k-points): 10 s on 16 vCPUs (AMD EPYC).", "r²SCAN+rVV10 relaxation (12 atoms, 36 k-points, 6 steps): 10 s on 16 vCPUs (AMD EPYC).", "r²SCAN+rVV10 single point with band energies (12 atoms, 36 k-points, bands at 69 k-points): 8 s on 16 vCPUs (AMD EPYC).", "r²SCAN+rVV10 single point with band energies (12 atoms, 36 k-points, bands at 16 k-points): 10 s on 4 vCPUs (AMD EPYC).", "Together these used 10 vCPU-minutes."]}}